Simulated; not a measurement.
{"property": "migration barrier, by several methods", "host": "ZnTe", "host_structure": "zinc-blende", "defect": "interstitial Cl", "charge": -1, "unpaired_electrons": 0, "definition": "The highest point of the lowest path that was found on which the guest can travel without end in at least one direction, counted from the defect's lowest form (a form is a relaxed local minimum), at a fixed charge and spin. As for diffusion in equilibrium, the path needn't pass through that form, though a guest that starts there has to get out of it first. The guest may take a host atom's site while that atom stays beside it (within 3.3 Å for the lowest form, unless the path has a lower one, and about 4.7 Å on the way, or 0.3 Å more in the larger cell). It leaves out the energy to form the defect, and any trapping at others. That path is r²SCAN's, for travel in all three dimensions. A rough first look in r²SCAN tried the charges +1 and −1. This one was taken as the lowest of those over part of the gap. It needn't be the stable one at a given Fermi level.", "in_every_method": "The structures are r²SCAN's, in fixed supercells on the host's r²SCAN lattice, and the other methods' values are at those. A method shares the doubts of those that it builds on. There is no zero-point, thermal or spin–orbit term, and the two functionals have no added dispersion term. The values are for supercells with no spin polarisation, and a state with opposite moments on two parts of the defect can be lower. A charged cell has a uniform background, and no correction, which would nearly cancel in a barrier.", "check_against_measurements": "Only the two functionals were set against measurements of anything like this defect. The search can miss a lower form or path, which no later method would mend, and a measured barrier can include trapping or be along a harder direction.", "methods": [{"method": "r²SCAN", "program": "dft", "how": "Plane-wave PAW DFT, on the host's r²SCAN lattice, with the supercell fixed and all atoms free. Forms were relaxed from many starts and joined by climbing-image elastic bands, in r²SCAN at 420 eV, in 64 sites with 2×2×2 k-points. The search then went on from its low forms and hops in 128 sites with one mean-value k-point. In all it took 36 relaxations and 7 bands in r²SCAN. r²SCAN's barrier is from single points on the deciding structures, at 520 eV with 2×2×2 k-points. Those runs were made earlier, and aren't among the times below.", "known_error": "It missed 10 loosely measured barriers of interstitials, most in nitrides, by 0.43 eV on average (at worst 1.15 too low).", "barrier_eV": 1.08}, {"method": "HSE06", "program": "dft", "how": "r²SCAN's value, plus the change from r²SCAN to HSE06 in self-consistent single points, in 64 sites at 520 eV with 2×2×2 k-points.", "known_error": "With its own structures it did about as well as r²SCAN on those.", "barrier_eV": 1.03}, {"method": "RPA+ on r²SCAN's orbitals", "program": "dft", "how": "r²SCAN's value, plus the change from r²SCAN to exact exchange with random-phase correlation and a local short-range correction, evaluated once on r²SCAN's orbitals. That is for the whole cell of 64 sites at 500 eV, without the cores' correlation, at the one k-point (½, ½, 0).", "known_error": "It wasn't checked on this sort of defect, and was no nearer than r²SCAN to other guests' measured barriers. Another k-point moved its change by up to 0.24 eV in a test with a small gap, and by 0.03 or less in four others.", "barrier_eV": 1.05, "each_run_with_its_scf": ["30.9 minutes on 32 vCPUs, with 30 GiB", "48.6 minutes on 32 vCPUs, with 30 GiB"]}, {"method": "RPA+ on HSE06's orbitals", "program": "dft", "how": "HSE06's value, plus the change from HSE06 to exact exchange with random-phase correlation and a local short-range correction, evaluated once on HSE06's orbitals. That is for the whole cell of 64 sites at 500 eV, without the cores' correlation, at the one k-point (½, ½, 0).", "known_error": "It wasn't checked on this sort of defect, and was no nearer than r²SCAN to other guests' measured barriers. Other k-points moved its change by up to 0.05 eV in five hops in Si and Ge.", "barrier_eV": 1.06, "each_run_with_its_scf": ["55.9 minutes on 32 vCPUs, with 38 GiB", "45.6 minutes on 32 vCPUs, with 38 GiB"]}, {"method": "CCSD(T) embedded in RPA+", "program": "dft", "how": "The value in RPA+ on HSE06's orbitals, plus the change when coupled cluster with singles, doubles and perturbative triples replaces it for 48 electrons on and around 1 Cl and 4 Zn, in the same cell and at the same k-point. It keeps about 8 to 11 virtual natural orbitals for each occupied one, with an MP2 correction for more. The rest of the crystal stays in RPA+.", "known_error": "It wasn't checked on this sort of defect, and was no nearer than r²SCAN to other guests' measured barriers. A larger region or more virtual orbitals moved it by up to 0.03 eV in five simple closed-shell hops.", "barrier_eV": 1.04, "each_run_with_its_scf_and_rpa": ["95.8 minutes on 32 vCPUs, with 41 GiB", "105.5 minutes on 32 vCPUs, with 41 GiB"]}], "warnings_in_those_runs": {"correlation_precision": "With these settings, the correlated method runs partly below double precision."}, "structures": {"about": "r²SCAN's places in the smaller cell, in Å, of the atoms near the change, at the minimum and then at the saddle, where like atoms are paired by nearness. The saddle needn't lie beside the minimum, so the arrows needn't show a single hop, and an atom's periodic image may be nearer to the guest than the place that is shown. A star marks CCSD(T)'s region.", "unit_cell_ang": [[6.114, 0.0, 0.0], [0.0, 6.114, 0.0], [0.0, 0.0, 6.114]], "supercell_ang": [[0.0, 0.0, 12.228], [12.228, 0.0, 0.0], [0.0, 12.228, 0.0]], "atoms": ["Cl* 0.00 0.00 0.00 → -1.52 1.03 -1.52", "Zn* -1.46 -1.47 -1.47 → -1.51 -1.33 -1.53", "Zn* -1.47 1.47 1.47 → -1.63 1.45 1.48", "Zn* 1.48 1.47 -1.47 → 1.48 1.45 -1.63", "Zn* 1.48 -1.48 1.48 → 1.53 -1.53 1.53", "Te -3.24 0.00 0.00 → -3.39 -0.22 0.35", "Te 0.01 0.00 -3.24 → 0.35 -0.22 -3.40", "Zn -1.54 1.55 -4.64 → -1.42 1.45 -4.53", "Zn -4.64 1.54 -1.54 → -4.53 1.45 -1.42", "Te 0.01 3.24 0.00 → 0.08 3.09 0.07", "Te -3.05 3.05 -3.05 → -3.12 3.09 -3.12", "Te 0.00 0.00 3.24 → -0.01 -0.01 3.05", "Te 0.01 -3.24 0.01 → -0.02 -2.99 -0.03", "Te 3.24 0.00 0.01 → 3.05 -0.01 -0.01"]}, "run_times": ["r²SCAN single point, in the DFT code, 2 runs (65 atoms): 36 to 38 s each on 16 vCPUs (AMD EPYC).", "HSE06 single point, in the DFT code, 2 runs (65 atoms): 260 to 342 s each on 16 vCPUs (AMD EPYC).", "RPA+ single point on r²SCAN's orbitals, in the DFT code, 2 runs (65 atoms): 1,858 to 2,920 s each on 32 vCPUs (AMD EPYC).", "RPA+ single point on HSE06's orbitals, in the DFT code, 2 runs (65 atoms): 2,738 to 3,357 s each on 32 vCPUs (AMD EPYC).", "CCSD(T) within RPA+ single point on HSE06's orbitals, in the DFT code, 2 runs (65 atoms): 5,751 to 6,332 s each on 32 vCPUs (AMD EPYC)."]}